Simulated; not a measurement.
{"formula": "PdRhVS4", "space_group": "Imma", "property": "magnetic ground state among collinear orders", "method": {"name": "r²SCAN", "program": "dft", "known_error": "On metals of V to Ni other than oxides and halides in our tests, it told rightly whether a magnet has a net moment or is an antiferromagnet in 82 of 96, made strong magnets' net moments 14% too large on average, and gave moments to 13 of 22 that have no magnetic order. Its competing phases and elements may have used any of our builds. Put on one zero, their energies agreed within 0.13 meV per atom in nine of ten, but about one magnetic run in fifty ended in another state."}, "notes": ["The moments are spins alone, and a site's is that within a sphere whose radius is about 0.4 of its atom's shortest bond.", "A label such as S1 counts that element's sites, in the structure's order.", "Moments that are too large can reverse the polarisation's sign, as they do in iron.", "In our tests r²SCAN made most magnetic metals' net moments too large, a few by over half. A weak moment can be several times too large, and even a large one may not be real.", "Without a U, r²SCAN can turn an insulating sulfide or selenide with moments into a metal, as r²SCAN did GaV₄S₈ in our tests, though most such metals had no gap in HSE06 either."], "caution": "Some of these results are doubtful; see the notes after them.", "values": {"magnetic_order": "ferromagnetic", "kind_of_order_is_decided_in_this_method": true, "net_moment_μB_per_formula_unit": 1.57, "magnetisation_T": 0.15, "site_moments_μB": {"Pd": -0.08, "Rh": 0.13, "V": 1.42, "S1": -0.06}, "spin_polarisation_at_fermi_level_percent": -4, "list_of_orders": [{"order": "parallel spins", "energy_meV_per_magnetic_atom": 0}, {"order": "spins opposed in none of the V–V pairs at 3.41 Å, 1/4 at 6.15 Å and half at 7.24 Å", "energy_meV_per_magnetic_atom": 10.7}, {"order": "spins opposed in all of the V–V pairs at 3.41 Å, all at 6.15 Å and none at 7.24 Å", "energy_meV_per_magnetic_atom": 17.9}, {"order": "spins opposed in none of the V–V pairs at 3.41 Å, half at 6.15 Å and all at 7.24 Å", "energy_meV_per_magnetic_atom": 23}]}, "structure": {"cell": {"a": 6.814, "b": 7.241, "c": 9.935}, "sites": [["Pd", "4e", 0, 0.25, 0.6303], ["Rh", "4a", 0, 0, 0], ["V", "4c", 0.25, 0.25, 0.25], ["S", "8h", 0, 0.0198, 0.24], ["S", "8i", 0.2272, 0.25, 0.0083]], "relaxed_in": "r²SCAN", "starting_structure": "a calculated one from the Alexandria database"}, "ground_state": {"method": "r²SCAN", "program": "dft", "energy_above_hull_meV_per_atom": 87}, "notes_on_the_results": {"notes": ["By their coarse meshes of k-points, the list's energies can be several meV off.", "The polarisation is averaged over about 0.1 eV, and is negative since it favours the minority spin.", "This is the lowest state found from ten collinear starts. The list's distances and energies, per V, are from rougher runs with fewer k-points, on the structure relaxed from parallel spins. With the two compared states relaxed and with the full k-points, the best other state of short period (spins opposed in all of the pairs at 3.41 Å, all at 6.15 Å and none at 7.24 Å) lies 16.6 meV per V higher. An order that turns over less often, as with two layers up and two down, or unevenly, as with one spin in four, lies closer to parallel spins, at +9.0 meV per V with the full k-points, but isn't counted as the best other state. The list leaves out further states, from +27 up."]}}